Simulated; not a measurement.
{"formula": "CeCuBr6", "space_group": "C2/m", "property": "magnetic ground state among collinear orders", "method": {"name": "r²SCAN+rVV10", "program": "dft", "known_error": "On insulators without a U in our tests, it told rightly whether a magnet has a net moment or is an antiferromagnet in 124 of 135, missed measured ordered moments by 0.4 μB on average, and gave an order to 9 of 22 that really have none. Its competing phases and elements may have used any of our builds. Put on one zero, their energies agreed within 0.13 meV per atom in nine of ten, but about one magnetic run in fifty ended in another state."}, "notes": ["The moments are spins alone, and a site's is that within a sphere whose radius is about 0.4 of its atom's shortest bond.", "A label such as Br2 counts that element's sites, in the structure's order.", "r²SCAN leaves the 4f electron of trivalent Ce at the Fermi level, which can make an insulator a metal. A partly filled 4f shell has several states in r²SCAN, and a calculation can end in one that is up to 0.1 eV per atom above the lowest. r²SCAN binds monovalent Cu in halides too weakly against divalent Cu and the metal, by 0.3 to 0.5 eV for each Cu atom in our tests against measurement. So it makes the real CuCl, CuBr and CuI unstable, and halides with less Cu too stable.", "Without a U, the gap in r²SCAN+rVV10 of a compound with moments on an open d shell can be several times too narrow."], "caution": "Some of these results are doubtful; see the notes after them.", "values": {"magnetic_order": "antiferromagnetic", "kind_of_order_is_decided_in_this_method": true, "net_moment_μB_per_formula_unit": 0.0, "site_moments_μB": {"Cu": [0.48, -0.48], "Br2": [0.09, -0.09]}, "list_of_orders": [{"order": "the ground state's order (spins opposed in half of the Cu–Cu pairs at 6.53 Å and all at 6.67 Å)", "energy_meV_per_magnetic_atom": -2.4}, {"order": "spins opposed in none of the Cu–Cu pairs at 6.53 Å and all at 6.67 Å", "energy_meV_per_magnetic_atom": -1.9}, {"order": "spins opposed in all of the Cu–Cu pairs at 6.53 Å and all at 6.67 Å", "energy_meV_per_magnetic_atom": -1.7}, {"order": "spins opposed in all of the Cu–Cu pairs at 6.53 Å and none at 6.67 Å", "energy_meV_per_magnetic_atom": -1.4}, {"order": "parallel spins", "energy_meV_per_magnetic_atom": 0}]}, "structure": {"cell": {"a": 6.784, "b": 11.154, "c": 6.672, "beta": 94.42}, "sites": [["Ce", "2a", 0, 0, 0], ["Cu", "2c", 0, 0, 0.5], ["Br", "4i", 0.3362, 0, 0.2504], ["Br", "8j", 0.1501, 0.159, 0.7206]], "relaxed_in": "r²SCAN+rVV10", "starting_structure": "a calculated one from the Alexandria database"}, "ground_state": {"method": "r²SCAN+rVV10", "program": "dft", "energy_above_hull_meV_per_atom": 65}, "notes_on_the_results": {"notes": ["By their coarse meshes of k-points, the list's energies can be several meV off.", "Spins are opposed in half of the Cu–Cu pairs at 6.53 Å and in all at 6.67 Å. The spins form alternating (1 1 −1) layers, 4.5 Å apart. With its spins parallel, the net moment is 1.00 μB per formula unit, which counts the spin outside the spheres too.", "This is the lowest state found from 11 collinear starts. The list's distances and energies, per Cu, are from rougher runs with fewer k-points, on the structure relaxed from parallel spins. With the full k-points, and relaxed only where that promised a gain, this state lies 2.4 meV per Cu below parallel spins. Relaxing this order promised next to no gain, so its structure is the one to which the parallel start relaxed. The list leaves out further states, from −1.4 up.", "Its Ce comes out tetravalent, with no moment, which is doubtful in a compound without N, O, F or Cl: in our tests Ce was trivalent in all 30 such compounds that had a gap and a measured structure, though most of their formulas ask for that. So the real crystal, if it exists, may have moments on Ce, and then a narrower gap or none, whatever the method's usual error."]}}